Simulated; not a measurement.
{"formula": "Y2MnSbO7", "space_group": "Imma", "property": "electronic permittivity and Born charges", "method": {"name": "HSE06 perturbation theory, with the ions held, on the structure from r²SCAN+U (U = 1.7 eV on Mn), in its magnetic order", "program": "dft", "known_error": "In our tests of HSE06 on 15 magnetic insulators, beside four in which it gave no value or didn't finish, the electronic permittivity was typically 6% from the measured one, and no crystal's mean error was much over 10%, except in two compounds of Eu, whose values were 20 and 51% too high."}, "notes": ["The indices and the reflectance, at normal incidence, hold well below the gap and above the vibrations, and the polarisability is by Clausius and Mossotti's relation. A single permittivity is a mean over directions, and the single index and the reflectance follow from the mean electronic permittivity. The principal indices are listed lowest first, and the birefringence is their spread.", "Tensors have x along a and y in the plane of a and b, and a Born tensor is that of the atom at its site's listed position, with a row for each direction of the field. An element's sites are numbered in the structure's order.", "The structure's stability wasn't tested in HSE06.", "The values leave out spin–orbit coupling.", "The remaining notes are on the crystal's structure and ground state.", "In our tests on oxides, the gap in r²SCAN with a U missed measured ones by 0.5 eV on average, and was about as often too wide as too narrow.", "r²SCAN+U can choose the wrong magnetic order, or give one to a crystal that really has none."], "caution": "Some of these results are doubtful; see the notes after them.", "structure": {"cell": {"a": 7.056, "b": 7.406, "c": 10.249}, "sites": [["Y", "4a", 0, 0, 0], ["Y", "4c", 0.25, 0.25, 0.25], ["Mn", "4d", 0.25, 0.25, 0.75], ["Sb", "4b", 0, 0, 0.5], ["O", "4e", 0, 0.25, 0.1228], ["O", "4e", 0, 0.25, 0.4236], ["O", "4e", 0, 0.25, 0.8296], ["O", "16j", 0.207, 0.0325, 0.6255]], "relaxed_in": "r²SCAN+U (U = 1.7 eV on Mn)", "starting_structure": "a calculated one from the Materials Project"}, "values": {"electronic_permittivity": 4.24, "refractive_index": 2.06, "principal_refractive_indices": [1.999, 2.021, 2.155], "birefringence": 0.156, "reflectance_below_the_gap": 0.12, "electronic_polarisability_Å3_per_formula_unit": 16.6, "electronic_permittivity_tensor": [[4.64, 0, 0], [0, 4.0, 0], [0, 0, 4.09]], "born_charges_e": [{"site": "Y1", "mean": 3.85, "tensor": [[3.88, 0, 0], [0, 3.81, 0.13], [0, 0, 3.87]]}, {"site": "Y2", "mean": 3.87, "tensor": [[3.83, 0, 0.16], [0, 3.76, 0], [0.13, 0, 4.01]]}, {"site": "Mn", "mean": 3.53, "tensor": [[4.15, 0, -1.08], [0, 3.4, 0], [-0.42, 0, 3.05]]}, {"site": "Sb", "mean": 4.87, "tensor": [[5.02, 0, 0], [0, 4.8, -0.48], [0, -0.32, 4.78]]}, {"site": "O1", "mean": -2.59, "tensor": [[-2.63, 0, 0], [0, -2.53, 0], [0, 0, -2.62]]}, {"site": "O2", "mean": -2.32, "tensor": [[-1.79, 0, 0], [0, -3.09, 0], [0, 0, -2.09]]}, {"site": "O3", "mean": -2.37, "tensor": [[-3.75, 0, 0], [0, -1.56, 0], [0, 0, -1.79]]}, {"site": "O4", "mean": -2.21, "tensor": [[-2.18, -0.05, -0.26], [-0.1, -2.15, -0.21], [-0.37, -0.21, -2.3]]}]}, "ground_state": {"method": "r²SCAN+U", "program": "dft", "energy_above_hull_meV_per_atom": 8, "magnetic_order": "ferromagnetic", "kind_of_order_is_decided_in_this_method": false}, "notes_on_the_results": {"notes": ["Where the gap without exact exchange is narrow or closed, as it is here, HSE06's electronic permittivity can be far off.", "The remaining notes are on the crystal's structure and ground state.", "The magnetic order is undecided, since the lowest states are too close to rank with confidence.", "The gap depends on the order: in r²SCAN+U and on the same k-points, another state, with opposed spins and no net moment, has a gap that is 0.25 eV wider."]}, "run_times": {"this_property": ["HSE06 single point (22 atoms, 3×3×3 k-mesh, spin-polarised): 2.3 min on 16 vCPUs (AMD EPYC).", "HSE06 DFPT permittivity and Born charges with their ground state (22 atoms, 3×3×3 k-mesh, further k-points of its own for the field's response, spin-polarised): 4.6 min on 32 vCPUs (AMD EPYC).", "Together these used 3.0 vCPU-hours."]}}